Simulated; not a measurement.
{"material": "amorphous Si₅₁Ca₄₉ oxide", "nominal_atomic_percent": {"Ca": 19.52, "O": 60.16, "Si": 20.32}, "how_its_cells_were_made": "The learned potential PET-MAD-S 1.6 cooled 6 melts of about 98 atoms (starting temperature 3700 to 4000 K) at 82 to 87 K/ps, with its pressure corrected to DFT's, to 45% of their starting temperature, and then to 300 K in a few ps. VASP, in r²SCAN+rVV10 without spin, then relaxed each glass's atoms and volume at 0 K. Springs kept the hot anions from pairing. So fast a quench leaves more disorder than a real glass has, and the composition may really crystallise or unmix.", "cell": "Number 1 of 6. One cell's values scatter about the glass's.", "atoms_in_the_cell": {"Ca": 19, "O": 59, "Si": 20}, "structure": {"method": "A learned potential's quench, last relaxed in r²SCAN+rVV10 by our DFT code.", "cubic_cell_side_angstrom": 11.028, "positions_angstrom": {"Ca": [[9.37, 4.47, 2.74], [4.54, 7.12, 9.4], [8.46, 10.36, 5.51], [8.67, 7.37, 1.09], [9.55, 0.99, 1.81], [7.95, 6.95, 8.61], [3.68, 0.58, 3.84], [0.71, 4.5, 4.91], [5.34, 0.95, 7.56], [7.78, 3.3, 10.47], [1.25, 3.81, 0.73], [5.71, 5.74, 1.54], [7.39, 6.55, 4.41], [10.75, 9.25, 2.93], [4.91, 1.33, 0.71], [0.93, 7.85, 10.58], [2.05, 5.13, 7.88], [4.22, 5.35, 5.31], [3.33, 9.12, 1.49]], "O": [[9.86, 5.93, 4.58], [4.09, 9.43, 3.58], [6.49, 7.56, 0.24], [6.05, 3.24, 7.13], [8.5, 7.15, 6.51], [2.36, 8.82, 5.99], [6.32, 4.65, 4.92], [10.8, 7.27, 1.75], [9.38, 5.08, 8.72], [7.17, 2.14, 5.03], [1.34, 7.68, 3.77], [6.12, 10.09, 1.37], [7.75, 5.87, 2.36], [1.39, 1.38, 5.29], [6.66, 5.01, 9.05], [8.56, 1.07, 10.83], [1.68, 10.2, 8.11], [9.35, 8.54, 4.54], [9.73, 4.5, 0.27], [0.82, 5.36, 9.93], [4.1, 5.48, 10.81], [3.9, 1.28, 5.92], [6.45, 10.24, 6.5], [2.66, 3.64, 5.98], [4.51, 3.39, 9.16], [8.0, 2.56, 2.47], [3.0, 0.38, 1.68], [0.61, 1.61, 1.17], [6.12, 8.02, 8.11], [10.44, 2.8, 4.21], [7.35, 9.71, 10.13], [6.65, 8.72, 3.56], [4.57, 9.19, 10.58], [2.22, 1.78, 7.86], [9.15, 2.64, 8.33], [5.42, 1.72, 2.95], [9.99, 1.05, 6.35], [5.78, 3.56, 0.47], [8.51, 0.13, 8.32], [3.25, 2.99, 0.4], [9.8, 7.03, 10.17], [10.39, 0.18, 3.96], [10.99, 0.9, 8.87], [2.18, 0.63, 10.25], [4.45, 5.44, 7.58], [8.45, 4.1, 6.36], [6.27, 1.04, 9.63], [8.67, 9.56, 1.9], [2.46, 7.73, 8.53], [7.46, 0.18, 3.46], [2.18, 6.15, 5.73], [1.09, 5.12, 2.67], [5.26, 8.01, 5.64], [2.29, 7.18, 1.32], [4.88, 6.8, 3.45], [0.07, 4.08, 7.04], [4.19, 9.63, 7.56], [0.12, 7.62, 6.22], [1.02, 9.94, 0.92]], "Si": [[6.11, 9.11, 11.01], [1.16, 6.71, 2.36], [1.55, 0.63, 8.78], [1.64, 0.43, 0.78], [7.67, 0.25, 9.79], [7.02, 3.56, 5.83], [9.73, 7.27, 5.48], [10.81, 1.41, 4.89], [7.25, 9.87, 2.55], [2.66, 9.03, 7.59], [4.37, 3.91, 10.74], [5.09, 8.29, 4.03], [5.6, 8.97, 6.96], [9.59, 4.01, 7.51], [2.56, 2.07, 6.27], [1.53, 7.56, 5.41], [10.24, 5.46, 10.09], [6.95, 1.8, 3.42], [5.45, 4.36, 8.23], [9.71, 1.17, 7.96]]}}, "density": {"method": "The volume that VASP's r²SCAN+rVV10 gave after the learned potential's quench.", "known_error": "It was 4% from the measured density (root mean square) in 45 oxide glasses and dense films.", "g_per_cm3": 2.81}, "thermal_conductivity": {"method": "Calculated by the harmonic theory of Allen and Feldman, in r²SCAN+rVV10 without spin, by our plane-wave PAW DFT code. That relaxed the cell's atoms again at its volume, to 0.003 eV/Å, and found its force constants by perturbation theory, at 500 eV and Γ. They were interpolated to 4×4×4 wavevectors, with the long-ranged forces of the Born charges. A mode's diffusivity sums its couplings to the others by the heat flux, and we gave that sum's delta function a Gaussian's standard deviation of 1.2 meV, which is four spacings of the lower half of the modes. The modes have Bose–Einstein statistics, and the structure is frozen at every temperature. Anharmonicity, the long free paths of sound waves, any electrons' heat and a film's interfaces are left out.", "known_error": "It usually reads low, and it failed its check on films. For about 55 bulk oxide glasses at room temperature, it gave a median 0.8 of the measured value, and 0.65 to 1.1 for eight in ten. About a quarter of those were measured as diffusivities, which we multiplied by our own heat capacities. For 19 oxide and nitride films the median was 0.8 too, but that range was 0.5 to 1.6, and it predicted the changes between one laboratory's films no better than assuming none. In–Zn and In–Ga–Zn oxides read 0.45 to 0.75, and no oxide of Hf or Zr could be checked. Other temperatures are nearly unchecked, and the cold values can be much lower still, as Si₃N₄'s was at 100 K.", "cautions": ["Some of these results are doubtful; see the notes after them."], "at_300_k_w_per_m_k": 0.863, "along_x_y_and_z_at_300_k_w_per_m_k": [0.85, 0.824, 0.914], "by_temperature_w_per_m_k": {"100 K": 0.482, "150 K": 0.643, "200 K": 0.745, "250 K": 0.814, "300 K": 0.863, "400 K": 0.927, "500 K": 0.966, "600 K": 0.991}, "notes_on_the_results": {"cautions": ["In this cell, some interpolated modes away from Γ are imaginary, and are left out."]}}, "dielectric_response": {"method": "Perturbation theory in r²SCAN+rVV10 by our DFT code, on a shifted 2×2×2 mesh, with the ions' part from the harmonic modes at Γ. One soft mode can dominate that part in a cell.", "known_error": "These weren't themselves checked against measurements. In 356 oxide cells both constants were a median 2% above those of a method in VASP, whose static constant erred by about 25% against measured oxides. That one was 1.6 to 1.8 times too high for five of nine films with much La or Zr, and only 0.4 to 0.6 of the four highest measured constants, those of Nb₂O₅, SrTa₂O₆, LaLuO₃ and a bismuth borate.", "electronic_dielectric_constant": 2.67, "static_dielectric_constant": 9.53, "mean_born_charges_e": {"Ca": 2.35, "O": -1.79, "Si": 3.06}}, "run_times": ["r²SCAN+rVV10 relaxation, perturbation theory with a field and Allen–Feldman sums in our DFT code (98 atoms): 392 s on 16 vCPUs (AMD EPYC)."]}